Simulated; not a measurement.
{"formula": "Mn2PuS4", "space_group": "Cmcm", "property": "relaxed structure and formation energy", "method": {"name": "r²SCAN", "program": "dft", "known_error": "On compounds of Pa to Cm in our tests, with or without rVV10, it missed over 50 measured formation enthalpies by 0.07 to 0.08 eV per atom and 147 volumes by 2.2% on average."}, "notes": ["A learned potential took the relaxation's first steps, and DFT finished it. No distortion of lower symmetry was looked for, except any that an order of spins or orbitals brings, so the crystal may be unstable against one.", "The values with spin–orbit coupling rest on a further run, with no atom moved and the spins started along c. All the others leave it out. With Pa to Cm we haven't tested the coupling's effect on the formation energy against measurement, and it can differ much between functionals and between programs.", "The hull is built from a list of measured and predicted phases of these elements, in the same method. Most of those were relaxed by a learned potential and then loosely by DFT, which in a few left the potential's cell as it was.", "In our tests the cohesive energies of 22 transition metals missed by 0.4 eV per atom on average, and a compound carries its elements' errors in proportion.", "In our tests the cohesive energies of Th to Cm missed by up to 1 eV per atom.", "The density takes Pu's mass number as 244.", "The states at the Fermi level are averaged over about 0.1 eV.", "A label such as S1 counts that element's sites, in the structure's order.", "Our list of phases has no other structure of this formula, so none was compared.", "A partly filled 5f shell has several states in r²SCAN, and a calculation can end in one that is up to 0.1 eV per atom above the lowest, with another gap and another ranking of the magnetic orders.", "The moments on plutonium are the spins alone, without the orbital moment, which opposes the spin and is usually as large or larger. The real moments on plutonium, and their order, may be quite different, or they may vanish. With five 5f electrons plutonium's real moment is about 1 μB at most, and with six it is zero, so a larger spin here doesn't mean a larger real moment.", "Plutonium has no stable isotope, so this crystal is radioactive.", "r²SCAN puts the filled 5f levels of plutonium too high and the empty ones too low, which can close a gap, and then makes its magnetic order unreliable.", "Without a U, r²SCAN can turn an insulating sulfide or selenide with moments into a metal, as r²SCAN did GaV₄S₈ in our tests, though most such metals had no gap in HSE06 either.", "r²SCAN can give a metal moments that are too large, or that the real one lacks, and can choose the wrong order."], "structure": {"cell": {"a": 3.72, "b": 12.011, "c": 12.176}, "sites": [["Mn", "8f", 0, 0.368, 0.0651], ["Pu", "4c", 0, 0.1145, 0.25], ["S", "4a", 0, 0, 0], ["S", "4c", 0, 0.4451, 0.25], ["S", "8f", 0, 0.2744, 0.613]], "relaxed_in": "r²SCAN", "before_relaxation": {"source": "a calculated one from the Alexandria database", "space_group": "Cmcm", "cell": {"a": 3.688, "b": 11.815, "c": 12.155}, "sites": [["Mn", "8f", 0, 0.3683, 0.0664], ["Pu", "4c", 0, 0.1182, 0.25], ["S", "4a", 0, 0, 0], ["S", "4c", 0, 0.4467, 0.25], ["S", "8f", 0, 0.273, 0.6122]]}}, "values": {"formation_energy_eV_per_atom": -1.389, "energy_above_hull_meV_per_atom": 38, "cohesive_energy_eV_per_atom": 4.46, "band_gap_eV": 0.0, "states_at_fermi_level_per_eV_per_atom": 0.49, "unenhanced_sommerfeld_coefficient_mJ_per_K2_per_mol_of_atoms": 1.15, "density_g_per_cm3": 5.89, "volume_Å3_per_atom": 19.43, "magnetic_order": "ferromagnetic", "kind_of_order_is_decided_in_this_method": true, "net_moment_μB_per_formula_unit": 14.0, "formation_energy_with_spin_orbit_eV_per_atom": -1.386, "band_gap_with_spin_orbit_eV": 0.0, "states_at_fermi_level_with_spin_orbit_per_eV_per_atom": 0.52, "dimensions_of_bonding": 3, "is_polar": false, "nearest_neighbours_Å": {"Mn–S": 2.43, "Pu–S": 2.76}, "neighbours": {"Mn": "6 S at 2.43 to 2.59 Å [MnS₆ octahedron, angles 84 to 93°]", "Pu": "8 S (2 at 2.76, 4 at 2.83 and 2 at 3.34 Å) [1 more S at 3.97 Å]", "S1": "4 Mn at 2.57 Å and 2 Pu at 3.34 Å", "S2": "2 Mn at 2.43 Å (135° apart) and 2 Pu at 2.76 Å", "S3": "3 Mn (1 at 2.44 and 2 at 2.59 Å) and 2 Pu at 2.83 Å"}, "shortest_distances_of_other_pairs_Å": {"Mn–Mn": 3.55, "Pu–Pu": 3.72, "Mn–Pu": 3.79}, "lowest_mixture_of_other_formulas": [{"formula": "MnS", "space_group": "F-43m", "share_of_atoms": 0.476, "formation_energy_eV_per_atom": -1.12, "structure_is_from": "the Materials Project"}, {"formula": "Pu3S5", "space_group": "Pnma", "share_of_atoms": 0.381, "formation_energy_eV_per_atom": -2.052, "structure_is_by_analogy": true}, {"formula": "MnS2", "space_group": "P-3m1", "share_of_atoms": 0.143, "formation_energy_eV_per_atom": -0.782, "structure_is_by_analogy": true}], "energy_above_that_mixture_meV_per_atom": 38}, "notes_on_the_results": {"notes": ["Through its 6 S, Mn shares edges with 5 Mn and 5 Pu, and corners with 3 Mn (Mn–S–Mn 135 to 180°) and 2 Pu. Through its 8 S, Pu shares faces with 2 Pu, edges with 10 Mn, and corners with 4 Mn and 2 Pu.", "The formation energy is relative to antiferromagnetic δ-Mn (lower in r²SCAN than its usual form), distorted δ-Pu (not its usual form, antiferromagnetic in r²SCAN, unlike the real metal) and orthorhombic S₈.", "The MnS in the mixture lies 45 meV per atom below its usual form, which is in space group Fm-3m (COD 9008675)."]}, "run_times": {"relaxation_and_ground_state": ["The learned potential PET-OMat, first guess at the structure, which DFT may not use (14 atoms): 7 s on 4 vCPUs (Intel Xeon).", "r²SCAN single point (14 atoms, 48 k-points, spin-polarised): 71 s on 4 vCPUs (Intel Xeon).", "r²SCAN single point, 19 runs (spin-polarised): from 24 s (14 atoms, 192 k-points, light settings) to 13 min (28 atoms, 20 k-points) on 16 vCPUs, summing to 60 min.", "r²SCAN single point (28 atoms, 160 k-points, spin-polarised): 17 min on 32 vCPUs (Intel Xeon).", "r²SCAN relaxation, 3 runs (spin-polarised): from 3.4 min (14 atoms, 180 k-points, 7 steps) to 18 min (28 atoms, 90 k-points, 9 steps) on 16 vCPUs (Intel Xeon), summing to 28 min.", "r²SCAN relaxation, 2 runs (28 atoms, spin-polarised): 50 min (160 k-points, 9 steps) and 52 min (90 k-points, 8 steps) on 32 vCPUs (Intel Xeon).", "r²SCAN relaxation, with its SCF unconverged, 2 runs (28 atoms, spin-polarised): 7.0 min (90 k-points) and 7.5 min (160 k-points) on 16 vCPUs (Intel Xeon).", "r²SCAN single point with band energies, 3 runs (14 atoms, 320 k-points, spin-polarised): from 57 s (bands at 7 k-points) to 2.2 min (bands at 15 k-points) on 16 vCPUs (Intel Xeon), summing to 5.3 min.", "r²SCAN single point with density of states (14 atoms, 96 k-points, 768-point k-mesh for the density of states, spin-polarised): 56 s on 16 vCPUs (Intel Xeon).", "r²SCAN+SOC single point with density of states (14 atoms, 96 k-points, 768-point k-mesh for the density of states): 7.6 min on 16 vCPUs (Intel Xeon).", "Together these used 94 vCPU-hours."]}}